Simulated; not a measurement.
{"what": "Modifying a surface, as before an etch: added Cl, on bare NbN(100)", "coverage": "16 Cl atoms in the cell, which is 20.6 per nm², or 2 for each (1×1) cell of the unreconstructed face", "series": "The coverage changes, through 1, 2, 4, 6, 8, 12 and 16 in the cell.", "method": "Plane-wave PAW DFT in our DFT code, with a smooth cutoff centred on 570 eV, a shifted 4×4 mesh, a dipole correction, and Gaussian smearing of 0.2 eV, extrapolated to zero. Slabs and gases were relaxed in r²SCAN+rVV10. RPBE and rev-vdW-DF2 are single points on the r²SCAN+rVV10 structures and lattice, and of those only rev-vdW-DF2 has dispersion. The cell keeps the untreated lattice, so a modified layer can be strained. Energies have no zero-point, thermal or spin–orbit terms, and none is a barrier. Each slab's energy had a search for lower electronic states, spin-polarised ones included. Each gas is the lowest of a few shapes, in each functional's own lowest spin, which needn't be the measured ground state.", "starting_surface": "Nb₃₂N₃₂, over 77.5 Å². The slab was cut from the bulk crystal, with 4 atomic layers. The lowest 2 are held at the bulk's places.", "search": "Basin hopping with short anneals, on the learned potentials PET-MAD-XS and PET-MAD-S (1.6), which have no spin, tried 26,570 structures, with the added atoms on the surface, in its bonds and beneath it. From the lowest, 400 more were tried on another learned potential. The lowest structures with other added elements were also tried here, first on a learned potential. The surface's own atoms could move, but none was added or lost. A structure didn't count if a molecule had come off, if two like added atoms had bonded, if one lay among the held atoms, or if it stood over 6 Å above the starting top. DFT calculated 20 of them and relaxed 6, with PET-MAD-S choosing the optimiser's steps. DFT ranked them without spin, apart from the few that had a search for lower states, and then tried 9 of the others again with spin. The lowest in this cell needn't be the real surface's form, nor one that it can reach.", "known_errors": "This surface's values haven't been checked against measurements. On elemental metals, r²SCAN+rVV10 overbound 14 measured adatoms by a mean 12% of their bonds (0.41 eV), and RPBE erred by 5%. Against nine measured enthalpies of reactions among main-group gases, the bare electronic energies were off by a mean 2% (0.16 eV) in r²SCAN+rVV10, 8% in RPBE, 5% in rev-vdW-DF2 and 2% in HSE06. Against four of tungsten's fluorides, which also lack spin–orbit coupling, r²SCAN+rVV10 overbound by a mean 7% (0.9 eV). Removal energies haven't been checked against measurements, and aren't etch rates. They can jump by several eV between coverages, with how well the hole heals. Of about 1,600 whose remaining atoms another calculation also reached, a fifth were over 10% lower with the rest in its lowest known form. RPBE's removal energies can be far below the others'. In one test each on Si, TiN and HfO₂, relaxing the slabs in RPBE at its own volume raised them by 1, 5 and 19% (up to 0.65 eV), which closed under a fifth of that difference. A second search, twice as hard and from another seed, ended over 0.05 eV a cell above or below the first in 3 of 78 plain overlayers, and in 33 of 76 rebuilt layers. Those 33 differed by a median 3% of the mean reaction energy (0.04 eV), and four by over 10%. On the same structures and one k-point, VASP differed from our DFT code by a mean 0.7% in both 173 reaction energies (0.01 eV) and 100 removal energies (0.03 eV). Lower structures can still have been missed. A rebuilt layer's shift of levels depends on the structure that its search ended in, which all the methods share. In 76 such layers a second search moved it by a mean 22% (0.24 eV) in r²SCAN+rVV10, and by up to 2 eV, with a change of sign. It moved 78 plain overlayers' shifts by a mean 4%, and seven of those by 0.05 to 0.5 eV.", "doubts": ["Some of these results are doubtful; see the notes after them."], "lowest_structure_in_r²SCAN+rVV10": "Back bonds broken in the cell: 20. Added atoms that lie beneath a neighbour: 8. Atoms other than H, N, O, S and halogens that lie over 1.2 Å from the starting places that they best match: 8 Nb (up to 7.3 Å; 8 lifted by over 1.5 Å, and at most 6.9). With so many moved, another matching of the atoms could give far fewer broken and new bonds. The added atoms have parted a group of 32 of its own atoms from the rest, so which atom came from where is unsure.", "reaction_energies_eV (negative is downhill)": [{"reaction": "1/2 Cl₂(g) → Cl(surface)", "mean_from_the_starting_surface": {"r²SCAN+rVV10": -2.01, "RPBE": -1.43, "rev-vdW-DF2": -1.78}, "methods_on_its_sign": "they agree", "mean_from_12_to_16_in_the_cell": {"r²SCAN+rVV10": -1.78, "RPBE": -1.1, "rev-vdW-DF2": -1.63}}, {"reaction": "Cl(g) → Cl(surface)", "mean_from_the_starting_surface": {"r²SCAN+rVV10": -3.32, "RPBE": -2.72, "rev-vdW-DF2": -3.19}, "methods_on_its_sign": "they agree"}, {"reaction": "HCl(g) → Cl(surface) + 1/2 H₂(g)", "mean_from_the_starting_surface": {"r²SCAN+rVV10": -1.05, "RPBE": -0.52, "rev-vdW-DF2": -0.92}, "methods_on_its_sign": "they agree"}], "taking_off_an_atom": {"about": "The energy to take one atom of the surface into the gas, alone or with ligands from within 5 Å. PET-MAD-S ranked up to 12 unlike atoms that have enough within that reach, mostly with only their own and the nearest others, and DFT relaxed what the easiest of those left behind. That had no further search, so each value is an upper bound on its reaction's energy in this cell. A lone atom was taken from a modified site. Bonds and moves are net changes, since a like atom can drop into the hole. Only these products were tried.", "from_this_surface": [{"leaves_as": "NbCl(g)", "its_unpaired_electrons_in_r²SCAN+rVV10": 4, "energy_eV": {"r²SCAN+rVV10": 6.8, "RPBE": 5.32, "rev-vdW-DF2": 7.42}, "methods_on_the_sign": "they agree", "bonds_cut": {"Nb–N": 5}, "its_ligands": "It had 1 of its 1 ligand already.", "atoms_tried": 6, "largest_move_of_the_rest_Å": 0.69}, {"leaves_as": "NbCl₅(g)", "its_unpaired_electrons_in_r²SCAN+rVV10": 0, "energy_eV": {"r²SCAN+rVV10": 2.54, "RPBE": -0.7, "rev-vdW-DF2": 2.41}, "methods_on_the_sign": "they disagree, though the two with dispersion agree", "bonds_cut": {"Nb–Cl": 5, "Nb–N": 1}, "its_ligands": "It had 4 of its 5 ligands, but by the net change it left 1 of those behind, and took 2 from other atoms.", "atoms_tried": 6, "largest_move_of_the_rest_Å": 0.22}], "from_the_starting_surface": [{"leaves_as": "Nb(g)", "its_unpaired_electrons_in_r²SCAN+rVV10": 5, "energy_eV": {"r²SCAN+rVV10": 8.64, "RPBE": 7.92, "rev-vdW-DF2": 9.38}, "methods_on_the_sign": "they agree", "bonds_cut": {"Nb–N": 5}, "atoms_tried": 1, "largest_move_of_the_rest_Å": 0.2}]}, "the_modified_layer": {"about": "All in r²SCAN+rVV10, as means over each group. For the surface's own atoms, two numbers are the values before and after the modification. Bonds are judged by distance. A back bond joins two of the starting surface's atoms, other than H and terminal groups, and counts as broken once it's 25% longer or another atom has gone into it. ICOHP (more negative for a stronger covalent bond, and not a bond energy) and the bond order ICOBI come from our DFT code's own, still provisional projection, and compare only between bonds of the same elements. Bader's charges are left out where their basins are in doubt. Löwdin's depend on the projection, and show only trends.", "added_atoms": [{"atoms": "8 Cl, bonded to 2 Nb, with at least one of those over 0.6 Å above it", "height_over_those_Å": -0.05, "Bader_charge_e": -0.64, "Löwdin_charge_e": -0.28, "Cl–Nb": {"length_Å": 2.505, "range_Å": [2.43, 2.65], "ICOHP_eV": -3.23, "ICOBI": 0.45}}, {"atoms": "5 Cl, bonded to 1 Nb", "height_over_those_Å": 2.14, "Bader_charge_e": -0.52, "Löwdin_charge_e": -0.25, "Cl–Nb": {"length_Å": 2.325, "range_Å": [2.28, 2.37], "ICOHP_eV": -5.0, "ICOBI": 0.88}}, {"atoms": "3 Cl, bonded to 2 Nb", "height_over_those_Å": 1.48, "Bader_charge_e": -0.55, "Löwdin_charge_e": -0.12, "Cl–Nb": {"length_Å": 2.452, "range_Å": [2.37, 2.54], "ICOHP_eV": -3.41, "ICOBI": 0.55}}], "lowest_and_highest_added_atom_over_the_starting_top_Å": [-2.13, 5.99], "mean_distance_to_the_nearest_like_added_atom_Å": {"Cl": 3.1}, "the_surface's_atoms": [{"atoms": "16 Nb, bonded to 1 Cl of the added atoms", "rise_Å": 0.38, "Bader_charge_e": [1.84, 2.01], "change_of_Löwdin_charge_e": 0.09, "back_bonds_an_atom": {"before": 5.5, "kept": 5.0, "broken": 0.5}, "kept_back_bonds": {"to": "N", "length_Å": [2.196, 2.193], "ICOHP_eV": [-3.6, -3.72], "ICOBI": [0.51, 0.542]}}, {"atoms": "7 lifted Nb, bonded to 1 Cl of the added atoms", "rise_Å": 4.87, "Bader_charge_e": [1.6, 2.04], "change_of_Löwdin_charge_e": 0.27, "back_bonds_an_atom": {"before": 6.0, "kept": 5.0, "broken": 1.0}, "kept_back_bonds": {"to": "N", "length_Å": [2.231, 2.204], "ICOHP_eV": [-3.08, -3.66], "ICOBI": [0.404, 0.537]}}, {"atoms": "1 lifted Nb, bonded to 4 Cl of the added atoms", "rise_Å": 6.93, "Bader_charge_e": [1.6, 2.1], "change_of_Löwdin_charge_e": 0.27, "back_bonds_an_atom": {"before": 6.0, "kept": 1.0, "broken": 5.0}, "kept_back_bonds": {"to": "N", "length_Å": [2.214, 1.993], "ICOHP_eV": [-3.23, -5.69], "ICOBI": [0.403, 0.941]}}], "broken_back_bonds_in_the_cell": 20}, "levels_eV": {"work_function_before_and_after": {"r²SCAN+rVV10": [3.18, 5.79], "RPBE": [3.0, 5.52], "rev-vdW-DF2": [3.56, 5.8]}, "its_change": {"r²SCAN+rVV10": 2.61, "RPBE": 2.52, "rev-vdW-DF2": 2.24}}, "other_structures": {"others_that_r²SCAN+rVV10_relaxed_to_within_0.01_to_0.2_eV_a_cell": 1, "some_with_other_sites_or_bonds (which needn't be the next lowest)": [{"r²SCAN+rVV10_energy_above_this_one_eV_a_cell": 0.48, "added_atoms": "8 Cl bonded to 1 Nb; 8 Cl bonded to 2 Nb, with at least one of those over 0.6 Å above it. Broken bonds of the surface's own: 16."}]}, "structure": {"about": "Relaxed in r²SCAN+rVV10, in Cartesian Å, and without its 16 deepest atoms.", "cell": [[8.805, 0.0, 0.0], [0.0, 8.805, 0.0], [0.0, 0.0, 26.0]], "added": ["Cl 8.64 6.61 14.75", "Cl 4.49 6.60 13.88", "Cl 6.62 4.26 13.82", "Cl 6.61 0.15 13.81", "Cl 0.12 2.20 13.77", "Cl 2.15 8.62 13.69", "Cl 2.14 4.59 13.69", "Cl 4.30 2.21 13.59", "Cl 6.61 6.60 6.69", "Cl 0.00 0.01 6.67", "Cl 0.00 4.39 6.67", "Cl 6.63 2.20 6.65", "Cl 2.20 6.60 6.65", "Cl 4.41 4.43 6.64", "Cl 4.40 8.78 6.64", "Cl 2.17 2.20 6.63"], "others": ["Nb 6.81 6.61 13.40", "Nb 0.02 2.20 11.48", "N 6.81 6.61 11.41", "Nb 2.04 8.61 11.36", "Nb 2.04 4.60 11.36", "N 0.03 0.04 11.35", "Nb 4.54 6.59 11.34", "N 0.02 4.36 11.34", "N 2.29 6.61 11.31", "Nb 6.75 4.37 11.31", "Nb 6.76 0.04 11.30", "N 6.64 2.20 11.28", "N 4.41 4.45 11.25", "N 4.41 8.76 11.23", "N 2.17 2.20 11.23", "Nb 4.39 2.22 11.23", "Nb 6.61 6.60 9.33", "N 0.01 2.20 9.33", "N 4.40 6.61 9.24", "Nb 0.03 8.68 9.21", "Nb 0.04 4.53 9.21", "Nb 2.10 6.61 9.19", "Nb 2.29 2.20 9.19", "Nb 4.38 0.13 9.18", "N 6.59 4.39 9.18", "Nb 4.36 4.28 9.18", "N 6.59 0.01 9.17", "Nb 6.46 2.20 9.17", "N 2.23 0.02 9.16", "N 2.23 4.38 9.15", "N 8.80 6.61 9.12", "N 4.37 2.20 8.91", "Nb 4.40 4.40 4.20", "Nb 6.60 6.60 4.20", "Nb 4.40 0.00 4.20", "Nb 6.60 2.20 4.20", "Nb 0.00 4.40 4.20", "Nb 2.20 6.60 4.20", "Nb 0.00 0.00 4.20", "Nb 2.20 2.20 4.20", "N 6.60 4.40 4.20", "N 0.00 6.60 4.20", "N 6.60 0.00 4.20", "N 0.00 2.20 4.20", "N 2.20 4.40 4.20", "N 4.40 6.60 4.20", "N 2.20 0.00 4.20", "N 4.40 2.20 4.20"]}, "notes_on_the_results": {"doubts": ["In RPBE the program warned of: density in vacuum.", "An added atom is bonded to a held one, so the slab is thin for this layer.", "In r²SCAN+rVV10 the work function of the slab's held back has moved by -0.49 eV (14%), so the slab is thin for this layer."]}, "run_times": ["r²SCAN+rVV10 relaxation of the starting surface in our DFT code, with other functionals' single points (64 atoms): 2,398 s on 16 vCPUs (Intel Xeon).", "r²SCAN+rVV10 relaxations of a gas in our DFT code, with other functionals' single points, 7 runs (1 to 6 atoms): 29 to 2,708 s each on 8 vCPUs (AMD EPYC, AMD EPYC 9755).", "relaxations with the treatment undone, on the learned potential PET-MAD-S (1.6): 19 s on 32 vCPUs (Intel Xeon 6975P-C).", "r²SCAN+rVV10 relaxations of the surfaces that products leave behind, in our DFT code, with other functionals' single points, 2 runs (63 to 74 atoms): 1,122 to 2,563 s each on 32 vCPUs (AMD EPYC 9755, Intel Xeon 6975P-C).", "basin hopping on the learned potentials PET-MAD-XS and PET-MAD-S (1.6), 2 runs (80 atoms): 1,589 to 1,658 s each on 16 vCPUs (AMD EPYC, Intel Xeon).", "random changes to structures, with no calculation, 2 runs: 7 to 8 s each on 4 vCPUs (AMD EPYC).", "relaxations with a learned potential, and not DFT, 4 runs (80 atoms): 2 to 18 s each on one shared H100.", "r²SCAN+rVV10 relaxations of a coverage's candidates in our DFT code, with other functionals' single points, 2 runs (80 atoms): 2,845 to 4,676 s each on 32 vCPUs (AMD EPYC 9755).", "a look for atoms to remove, on the learned potential PET-MAD-S (1.6): 43 s on 32 vCPUs (AMD EPYC 9755)."]}